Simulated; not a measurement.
{"formula": "BiCu3S3", "space_group": "P2_12_12_1", "property": "a calculation that gave no result", "of": "the paramagnet's gap, local moments and mass enhancement, from its d electrons' repulsion", "method": {"name": "DFT+DMFT, starting from the crystal as relaxed in r²SCAN", "program": "Quantum ESPRESSO 7.5", "settings": {"double_counting": "fixed", "kelvin": 600, "anion_u": true}, "in_general": "Dynamical mean-field theory solves open d shells' density–density repulsion by quantum Monte Carlo, without magnetic order, spin–orbit coupling or correlations between atoms. It starts from DFT, with a fixed U lowering anions' p levels. U is from linear response (±0.5 eV), and J 70% of the atom's. Gaps are mostly within 1 eV of measurement (Fe₂O₃'s is nearly doubled), γ within about threefold. Some Mott insulators stay metallic. Its bands are r²SCAN's, or PBEsol's if that loop fails, lets a d count run away or loses a high spin. In our tests its gaps on r²SCAN's and PBEsol's bands differed by up to about 0.8 eV, either way. On r²SCAN's its γ was lower in 9 of 10 metals, typically by 15%, and so further below measurement in 8. On r²SCAN's bands over a third of the high-spin oxides of Mn, Fe and Co didn't settle, and so got no values. On PBEsol's, the fluoride MnF₂'s gap is 2 to 4 eV too narrow. Quantum ESPRESSO gives the bands and U. TRIQS gives the orbitals and lattice sums, and w2dynamics the Monte Carlo, which TRIQS repeats. Our own scripts run the loop, fit the self-energy, and derive gaps, masses and γ."}, "notes": ["Its times may leave out other runs that it had begun."], "structure": {"cell": {"a": 6.659, "b": 7.73, "c": 10.46}, "sites": [["Bi", "4a", 0.1232, 0.1961, 0.263], ["Cu", "4a", 0.0256, 0.5599, 0.5417], ["Cu", "4a", 0.0645, 0.1734, 0.5962], ["Cu", "4a", 0.1282, 0.3637, 0.9145], ["S", "4a", 0.0932, 0.8088, 0.4271], ["S", "4a", 0.1019, 0.8271, 0.0585], ["S", "4a", 0.118, 0.5514, 0.7491]], "relaxed_in": "r²SCAN", "starting_structure": "a measured one from the Crystallography Open Database"}, "notes_on_the_results": {"notes": ["In PBEsol without spin, the d shells of Cu1, Cu2 and Cu3 have under 0.25 states in the nearest 1.5 eV of the filled bands or of the empty ones. That is this method's cut-off, so it finds no open shell to correlate."]}, "run_times": {"this_calculation": ["Quantum ESPRESSO, PBEsol ground state with its orbital projections (28 atoms): 2.3 min on 16 vCPUs (Intel Xeon)."]}}